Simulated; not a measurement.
{"formula": "LiTlMn2Cl6", "space_group": "C2/c", "property": "magnetic ground state among collinear orders", "method": {"name": "r²SCAN+U+rVV10 (U = 1.7 eV on Mn)", "program": "dft", "known_error": "On oxides and halides with a U in our tests, it told rightly whether a magnet has a net moment or is an antiferromagnet in 158 of 184, missed measured ordered moments by 0.3 μB on average, and gave an order to 10 of 11 that really have none. Its competing phases and elements may have used any of our builds. Put on one zero, their energies agreed within 0.13 meV per atom in nine of ten, but about one magnetic run in fifty ended in another state."}, "notes": ["The moments are spins alone, and a site's is that within a sphere whose radius is about 0.4 of its atom's shortest bond.", "A label such as Cl1 counts that element's sites, in the structure's order.", "The values with spin–orbit coupling rest on a further run, with no atom moved and the spins started along c. All the others leave it out.", "In our tests on five chlorides and bromides, the gap in r²SCAN with a U was up to 1.5 eV too narrow.", "With spin–orbit coupling a gap in r²SCAN+U+rVV10 is usually too narrow, so it needn't be nearer the real one than the gap without."], "caution": "Some of these results are doubtful; see the notes after them.", "structure": {"cell": {"a": 13.253, "b": 11.876, "c": 7.495, "beta": 112.15}, "sites": [["Li", "4e", 0, 0.1769, 0.25], ["Tl", "4e", 0, 0.8402, 0.25], ["Mn", "8f", 0.186, 0.4343, 0.6946], ["Cl", "8f", 0.1231, 0.2703, 0.5139], ["Cl", "8f", 0.1216, 0.057, 0.1672], ["Cl", "8f", 0.13, 0.4138, 0.9658]], "relaxed_in": "r²SCAN+U+rVV10 (U = 1.7 eV on Mn)", "starting_structure": "a calculated one from the Alexandria database"}, "values": {"magnetic_order": "antiferromagnetic", "kind_of_order_is_decided_in_this_method": true, "net_moment_μB_per_formula_unit": 0.0, "site_moments_μB": {"Mn": [4.32, -4.32], "Cl1": [0.04, -0.04], "Cl2": [0.03, -0.03]}, "with_spin_orbit": {"sizes_of_spin_moments_μB": {"Mn": 4.32}}, "without_it_on_the_same_k_points": {"sizes_of_spin_moments_μB": {"Mn": 4.32}}, "list_of_orders": [{"order": "the ground state's order (spins opposed in all of the Mn–Mn pairs at 4.07 Å, none at 4.94 Å and none at 5.86 Å)", "energy_meV_per_magnetic_atom": -15.6}, {"order": "spins opposed in all of the Mn–Mn pairs at 4.07 Å, none at 4.94 Å and all at 5.86 Å", "energy_meV_per_magnetic_atom": -15.5}, {"order": "spins opposed in all of the Mn–Mn pairs at 4.07 Å, all at 4.94 Å and all at 5.86 Å", "energy_meV_per_magnetic_atom": -15.2}, {"order": "spins opposed in all of the Mn–Mn pairs at 4.07 Å, all at 4.94 Å and none at 5.86 Å", "energy_meV_per_magnetic_atom": -15.1}, {"order": "parallel spins", "energy_meV_per_magnetic_atom": 0}]}, "ground_state": {"method": "r²SCAN+U+rVV10", "program": "dft", "energy_above_hull_meV_per_atom": 102}, "notes_on_the_results": {"notes": ["By their coarse meshes of k-points, the list's energies can be several meV off.", "The crystal's relaxation moved far from the starting structure.", "Spins are opposed in all of the Mn–Mn pairs at 4.06 Å and in none at 4.94 Å. The spins form (110) layers 1.1 to 4.2 Å apart, two up and two down.", "This is the lowest state found from 14 collinear starts. The list's distances and energies, per Mn, are from rougher runs with fewer k-points, on the structure relaxed from parallel spins. With the two compared states relaxed and with the full k-points, this state lies 16.0 meV per Mn below parallel spins. The list leaves out further states, from −7.9 up."]}}